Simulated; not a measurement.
{"material": "YIr on AlN(000-1)", "family": "contacts to nitride semiconductors", "design": {"semiconductor": "AlN", "face": "(000-1)", "contact": "YIr"}, "name": "YIr on AlN(000-1)", "semiconductor": "AlN", "semiconductor_face": "(000-1)", "contact": "YIr", "contact_structure": "relaxed from COD 1523282", "contact_space_group": "Pm-3m", "spin": "none, so any magnetic order is left out", "terminating_element": null, "segregated_element": null, "method": "Periodic cells of alternating semiconductor and contact, each with two interfaces and its own orientation of the contact, which takes the strain. The learned potential PET-MAD chose each cell's endings and arrangement. Our DFT code then relaxed all but the semiconductor's middle in r²SCAN (PAW, 480 eV). A barrier joins r²SCAN's Fermi level to the bulk's HSE06 band edges through the electrostatic potential in that middle, with spin–orbit coupling in the valence edge. It is the named face's, and the interface energy is the mean of that face's and the opposite one's. The interface energy is against the bulk semiconductor and the strained contact, whose strain energy is the learned potential's, at the chemical potentials given, which are in the middle of any range that is left free, and against the pure element for any added atoms. That with no reservoir has each cell at the potentials that favour it least, of those that the two crystals allow. A relaxation has settled once its forces are under 0.12 eV/Å and the next step promises under 0.03 eV, or once they are under 0.35 eV/Å and two steps have gained under 0.03 eV.", "check_against_measurements": {"summary": "This method failed its comparison with measurements on such contacts. Against published electron barriers of 13 contacts on GaN and AlN, it was 1.16 eV off (root mean square), though studies of n-type and p-type layers differ by more than that among themselves. Within one study, the difference between two contacts was 1.00 eV off, which is worse than the 0.42 eV of predicting none. AlGaN₂, BN, most compounds and interface energies are unchecked. That comparison came before the search was made to favour stoichiometric faces, and a rerun of most of its cases was still worse than predicting none. The calculated gaps of GaN and AlN are 3.15 and 5.61 eV, against a measured 3.43 (Liu et al., MRS Proceedings) and 6.02 (Physical Review B 82, 075208, 2010). So these values are this method's, and aren't known to be a real contact's.", "properties": {}}, "notes": ["on this polar face the barrier is rough, as the potential's slope in the semiconductor's middle is followed in a straight line to the face", "every interface is clean and at 0 K; the search lets the outer 3 to 4 Å of each crystal mix, which for a reactive metal can take up most or all of the contact, as that may be only 11 Å thick", "the search is short and can miss the lowest arrangement, and the barriers have no image lowering or band bending", "the k-mesh is shifted to leave out the zone's centre, so states at a band's very edge aren't sampled; a negative barrier means that the Fermi level lies in the band, and its size is rough", "VASP supplied the band edges' small steps from the k-mesh to the true extrema, and the spin–orbit shift", "in choosing the cells, any more or less N than a stoichiometric face has was priced at whichever end of the semiconductor's range of chemical potentials favours it least", "the search could add or remove outer atoms, so the element that meets the contact needn't be the one that usually ends this face"], "electron_barrier_eV": 2.7, "hole_barrier_eV": 2.91, "hse06_band_gap_eV": 5.61, "interface_energy_J_per_m2": 1.59, "interface_energy_with_no_reservoir_J_per_m2": 1.9, "values_are": "means over the cells", "cells_without_a_result": 0, "barrier_standard_error_eV": 0.42, "barrier_standard_error_is": "from these cells' scatter", "chemical_potentials_against_the_elements_eV": {"Al": -1.63, "N": -1.63, "Y": -0.88, "Ir": -0.88}, "cells": [{"contact_face": "(111)", "contact_strains_percent": [-1.8, -1.8], "area_angstrom2": 58.5, "formula": "Al63Ir17N63Y19", "electron_barrier_eV": 3.12, "hole_barrier_eV": 2.49, "interface_energy_J_per_m2": 1.62, "rough_electron_barrier_at_the_opposite_face_eV": 1.82, "k_mesh": [4, 4, 1], "largest_force_eV_per_angstrom": 0.096, "relaxation_settled": true, "thickest_mixed_layer_angstrom": 1.5, "contact_atoms": 36, "contact_atoms_over_3.6_angstrom_from_the_semiconductors": 23, "structure_from_the_learned_potential": {"lattice_angstrom": [[6.212, 5.38, 0.0], [-7.765, 2.69, 0.0], [-0.635, 3.24, 35.754]], "species": ["Ir", "Ir", "Ir", "Y", "Y", "Y", "Ir", "Ir", "Al", "Ir", "Y", "Y", "Al", "Al", "Al", "Al", "Al", "N", "N", "N", "N", "N", "N", "N", "Al", "Al", "Al", "Al", "Al", "Al", "Al", "Al", "N", "N", "N", "N", "N", "N", "N", "Al", "Al", "Al", "Al", "Al", "Al", "Al", "N", "N", "N", "N", "N", "N", "N", "Al", "Al", "Al", "Al", "Al", "Al", "Al", "N", "N", "N", "N", "N", "N", "N", "Al", "Al", "Al", "Al", "Al", "Al", "Al", "N", "N", "N", "N", "N", "N", "N", "Al", "Al", "Al", "Al", "Al", "Al", "Al", "N", "N", "N", "N", "N", "N", "N", "Al", "Al", "Al", "Al", "Al", "Al", "Al", "N", "N", "N", "N", "N", "N", "N", "Al", "Al", "Al", "Al", "Al", "Al", "Al", "N", "N", "N", "N", "N", "N", "N", "Al", "Al", "Al", "Al", "Al", "Al", "Al", "N", "N", "N", "N", "N", "N", "N", "Y", "Y", "Y", "Ir", "Y", "Y", "Ir", "Ir", "Ir", "Ir", "Y", "Y", "Y", "Ir", "Ir", "Ir", "Y", "Y", "Y", "Ir", "Ir", "Ir", "Y", "Y", "Y"], "cartesian_positions_angstrom": [[-3.598, 5.74, -14.996], [1.02, 6.622, -14.991], [-0.543, 2.16, -14.847], [-3.254, 3.185, -13.913], [-1.62, 7.441, -13.785], [1.741, 3.798, -13.683], [3.504, 5.828, -12.971], [-0.804, 4.875, -12.928], [1.104, 6.573, -12.527], [-5.915, 3.714, -12.43], [-0.826, 2.233, -12.04], [-3.101, 5.403, -11.051], [3.114, 5.446, -10.459], [-0.049, 5.297, -10.391], [-4.731, 2.751, -10.271], [1.624, 2.58, -10.233], [-7.607, 2.697, -10.157], [1.523, 6.282, -9.774], [3.034, 3.68, -9.746], [-1.484, 6.3, -9.696], [-1.48, 0.886, -9.677], [0.023, 3.516, -9.677], [-3.15, 3.541, -9.65], [-6.177, 3.592, -9.425], [-1.589, 2.694, -9.345], [3.115, 3.606, -7.851], [1.548, 6.287, -7.83], [-1.55, 6.252, -7.808], [-3.241, 3.668, -7.726], [-1.547, 0.766, -7.696], [0.127, 3.633, -7.705], [-6.216, 3.577, -7.595], [-1.551, 2.694, -7.359], [3.075, 5.374, -7.195], [0.013, 5.395, -7.188], [-3.118, 5.419, -7.181], [1.603, 2.702, -7.13], [-1.556, 8.024, -7.124], [-4.661, 2.657, -7.123], [-4.652, 2.669, -5.233], [-3.108, 5.398, -5.269], [-1.553, 2.694, -5.29], [0.0, 5.392, -5.269], [-0.004, -0.018, -5.229], [1.575, 2.701, -5.235], [3.087, 5.372, -5.274], [-6.21, 3.585, -4.691], [3.115, 3.595, -4.673], [-3.094, 3.588, -4.718], [-1.553, 6.266, -4.678], [-1.564, 0.907, -4.723], [-0.008, 3.585, -4.721], [1.551, 6.264, -4.676], [-6.212, 3.586, -2.781], [3.106, 3.586, -2.781], [-3.106, 3.586, -2.781], [-1.553, 6.276, -2.781], [-1.553, 0.897, -2.781], [0.0, 3.586, -2.781], [1.553, 6.276, -2.781], [-4.659, 2.69, -2.193], [-3.106, 5.38, -2.193], [-1.553, 2.69, -2.193], [0.0, 5.38, -2.193], [0.0, 0.0, -2.193], [1.553, 2.69, -2.193], [3.106, 5.38, -2.193], [-4.659, 2.69, -0.294], [-3.106, 5.38, -0.294], [-1.553, 2.69, -0.294], [0.0, 5.38, -0.294], [0.0, 0.0, -0.294], [1.553, 2.69, -0.294], [3.106, 5.38, -0.294], [-6.212, 3.586, 0.294], [3.106, 3.586, 0.294], [-3.106, 3.586, 0.294], [-1.553, 6.276, 0.294], [-1.553, 0.897, 0.294], [0.0, 3.586, 0.294], [1.553, 6.276, 0.294], [-6.212, 3.586, 2.193], [3.106, 3.586, 2.193], [-3.106, 3.586, 2.193], [-1.553, 6.276, 2.193], [-1.553, 0.897, 2.193], [0.0, 3.586, 2.193], [1.553, 6.276, 2.193], [-4.659, 2.69, 2.781], [-3.106, 5.38, 2.781], [-1.553, 2.69, 2.781], [0.0, 5.38, 2.781], [0.0, 0.0, 2.781], [1.553, 2.69, 2.781], [3.106, 5.38, 2.781], [-4.661, 2.691, 4.68], [-3.1, 5.381, 4.674], [-1.552, 2.686, 4.674], [0.0, 5.385, 4.678], [0.001, 0.0, 4.679], [1.55, 2.686, 4.676], [3.111, 5.379, 4.679], [-6.216, 3.585, 5.287], [3.106, 3.579, 5.267], [-3.103, 3.586, 5.269], [-1.554, 6.28, 5.289], [-1.548, 0.896, 5.286], [-0.004, 3.59, 5.269], [1.557, 6.276, 5.275], [-3.102, 3.586, 7.15], [3.098, 3.57, 7.15], [-0.009, 3.605, 7.152], [1.57, 6.272, 7.165], [-1.537, 0.882, 7.185], [-6.231, 3.587, 7.188], [-1.548, 6.291, 7.189], [-4.65, 2.699, 7.746], [3.121, 5.351, 7.749], [0.011, 5.391, 7.769], [-3.108, 5.37, 7.767], [1.527, 2.706, 7.76], [-1.554, 2.693, 7.774], [-1.552, 8.066, 7.831], [-4.69, 2.677, 9.611], [-3.12, 5.404, 9.636], [3.13, 5.279, 9.629], [0.076, 5.441, 9.658], [-1.516, 2.676, 9.643], [1.466, 2.733, 9.641], [-1.547, 8.064, 9.79], [1.653, 6.292, 10.228], [-6.191, 3.626, 10.27], [-1.552, 6.233, 10.326], [3.071, 3.507, 10.318], [-1.58, 0.895, 10.32], [-0.055, 3.657, 10.351], [-3.106, 3.585, 10.413], [-3.082, 1.598, 11.95], [-1.445, 4.68, 12.016], [-4.944, 4.475, 12.011], [0.907, 7.314, 13.468], [6.043, 5.412, 13.696], [1.448, 4.522, 13.941], [-3.224, 3.583, 14.119], [1.899, 1.769, 14.817], [-2.771, 0.91, 14.826], [-1.117, 5.455, 14.796], [-0.769, 2.748, 15.693], [0.951, 7.242, 16.051], [4.052, 3.463, 15.696], [6.034, 5.405, 16.693], [1.435, 4.457, 16.792], [-3.187, 3.627, 16.982], [-1.148, 5.418, 17.845], [1.891, 1.828, 17.812], [3.534, 6.232, 17.828], [-0.639, 2.715, 18.838], [0.937, 7.18, 18.996], [3.991, 3.578, 18.839], [6.114, 5.37, 19.84], [1.38, 4.484, 19.87], [-3.217, 3.607, 19.859]]}, "structure_relaxed_in_r2scan": {"lattice_angstrom": [[6.212, 5.38, 0.0], [-7.765, 2.69, 0.0], [-0.633, 3.287, 35.75]], "species": ["Ir", "Ir", "Ir", "Y", "Y", "Y", "Ir", "Ir", "Al", "Ir", "Y", "Y", "Al", "Al", "Al", "Al", "Al", "N", "N", "N", "N", "N", "N", "N", "Al", "Al", "Al", "Al", "Al", "Al", "Al", "Al", "N", "N", "N", "N", "N", "N", "N", "Al", "Al", "Al", "Al", "Al", "Al", "Al", "N", "N", "N", "N", "N", "N", "N", "Al", "Al", "Al", "Al", "Al", "Al", "Al", "N", "N", "N", "N", "N", "N", "N", "Al", "Al", "Al", "Al", "Al", "Al", "Al", "N", "N", "N", "N", "N", "N", "N", "Al", "Al", "Al", "Al", "Al", "Al", "Al", "N", "N", "N", "N", "N", "N", "N", "Al", "Al", "Al", "Al", "Al", "Al", "Al", "N", "N", "N", "N", "N", "N", "N", "Al", "Al", "Al", "Al", "Al", "Al", "Al", "N", "N", "N", "N", "N", "N", "N", "Al", "Al", "Al", "Al", "Al", "Al", "Al", "N", "N", "N", "N", "N", "N", "N", "Y", "Y", "Y", "Ir", "Y", "Y", "Ir", "Ir", "Ir", "Ir", "Y", "Y", "Y", "Ir", "Ir", "Ir", "Y", "Y", "Y", "Ir", "Ir", "Ir", "Y", "Y", "Y"], "cartesian_positions_angstrom": [[-3.573, 5.721, -14.976], [1.047, 6.591, -14.984], [-0.532, 2.136, -14.857], [-3.217, 3.162, -13.913], [-1.589, 7.419, -13.779], [1.752, 3.799, -13.693], [3.525, 5.812, -12.948], [-0.77, 4.874, -12.907], [1.138, 6.576, -12.537], [-5.854, 3.734, -12.475], [-0.763, 2.208, -12.065], [-3.097, 5.392, -11.04], [3.122, 5.447, -10.472], [-0.052, 5.293, -10.414], [-4.737, 2.758, -10.288], [1.634, 2.572, -10.259], [-7.61, 2.685, -10.197], [1.522, 6.284, -9.782], [3.033, 3.682, -9.739], [-1.479, 6.293, -9.684], [-1.485, 0.884, -9.663], [0.027, 3.515, -9.675], [-3.166, 3.537, -9.627], [-6.189, 3.586, -9.428], [-1.597, 2.696, -9.384], [3.114, 3.605, -7.862], [1.548, 6.289, -7.851], [-1.548, 6.251, -7.819], [-3.241, 3.663, -7.741], [-1.542, 0.769, -7.726], [0.128, 3.628, -7.735], [-6.22, 3.575, -7.617], [-1.549, 2.696, -7.346], [3.08, 5.377, -7.192], [0.016, 5.39, -7.186], [-3.118, 5.415, -7.173], [1.6, 2.701, -7.126], [-1.559, 8.024, -7.116], [-4.664, 2.658, -7.117], [-4.652, 2.668, -5.242], [-3.109, 5.395, -5.277], [-1.552, 2.694, -5.315], [0.002, 5.389, -5.281], [-0.006, -0.016, -5.238], [1.572, 2.701, -5.245], [3.089, 5.375, -5.286], [-6.21, 3.585, -4.679], [3.114, 3.596, -4.666], [-3.093, 3.587, -4.704], [-1.552, 6.266, -4.671], [-1.565, 0.909, -4.708], [-0.01, 3.584, -4.707], [1.551, 6.264, -4.668], [-6.212, 3.586, -2.781], [3.106, 3.586, -2.781], [-3.106, 3.586, -2.781], [-1.553, 6.276, -2.781], [-1.553, 0.897, -2.781], [0.0, 3.586, -2.781], [1.553, 6.276, -2.781], [-4.659, 2.69, -2.193], [-3.106, 5.38, -2.193], [-1.553, 2.69, -2.193], [0.0, 5.38, -2.193], [0.0, 0.0, -2.193], [1.553, 2.69, -2.193], [3.106, 5.38, -2.193], [-4.659, 2.69, -0.294], [-3.106, 5.38, -0.294], [-1.553, 2.69, -0.294], [0.0, 5.38, -0.294], [0.0, 0.0, -0.294], [1.553, 2.69, -0.294], [3.106, 5.38, -0.294], [-6.212, 3.586, 0.294], [3.106, 3.586, 0.294], [-3.106, 3.586, 0.294], [-1.553, 6.276, 0.294], [-1.553, 0.897, 0.294], [0.0, 3.586, 0.294], [1.553, 6.276, 0.294], [-6.212, 3.586, 2.193], [3.106, 3.586, 2.193], [-3.106, 3.586, 2.193], [-1.553, 6.276, 2.193], [-1.553, 0.897, 2.193], [0.0, 3.586, 2.193], [1.553, 6.276, 2.193], [-4.659, 2.69, 2.781], [-3.106, 5.38, 2.781], [-1.553, 2.69, 2.781], [0.0, 5.38, 2.781], [0.0, 0.0, 2.781], [1.553, 2.69, 2.781], [3.106, 5.38, 2.781], [-4.663, 2.691, 4.69], [-3.101, 5.38, 4.682], [-1.553, 2.686, 4.681], [-0.001, 5.385, 4.687], [-0.0, 0.0, 4.687], [1.548, 2.686, 4.685], [3.109, 5.378, 4.689], [-6.218, 3.586, 5.278], [3.106, 3.578, 5.256], [-3.103, 3.586, 5.258], [-1.554, 6.28, 5.277], [-1.548, 0.896, 5.275], [-0.006, 3.59, 5.258], [1.556, 6.276, 5.267], [-3.102, 3.586, 7.15], [3.097, 3.567, 7.154], [-0.012, 3.604, 7.157], [1.569, 6.272, 7.175], [-1.538, 0.883, 7.188], [-6.233, 3.588, 7.193], [-1.55, 6.291, 7.192], [-4.652, 2.702, 7.719], [3.123, 5.349, 7.724], [0.007, 5.391, 7.745], [-3.107, 5.369, 7.744], [1.525, 2.705, 7.738], [-1.557, 2.692, 7.751], [-1.555, 8.066, 7.81], [-4.686, 2.681, 9.597], [-3.121, 5.397, 9.632], [3.129, 5.277, 9.62], [0.069, 5.44, 9.652], [-1.526, 2.679, 9.639], [1.463, 2.734, 9.64], [-1.55, 8.063, 9.792], [1.65, 6.292, 10.173], [-6.191, 3.626, 10.239], [-1.557, 6.231, 10.294], [3.07, 3.507, 10.276], [-1.585, 0.895, 10.29], [-0.058, 3.656, 10.305], [-3.112, 3.581, 10.367], [-3.099, 1.584, 11.962], [-1.424, 4.693, 12.045], [-4.942, 4.465, 12.024], [0.898, 7.298, 13.476], [6.05, 5.421, 13.71], [1.458, 4.509, 13.986], [-3.193, 3.612, 14.086], [1.892, 1.785, 14.804], [-2.738, 0.886, 14.817], [-1.068, 5.477, 14.796], [-0.782, 2.763, 15.683], [0.993, 7.264, 16.042], [4.082, 3.45, 15.677], [6.058, 5.421, 16.701], [1.462, 4.472, 16.836], [-3.179, 3.633, 16.992], [-1.118, 5.435, 17.838], [1.905, 1.852, 17.801], [3.559, 6.24, 17.829], [-0.616, 2.722, 18.844], [0.962, 7.204, 18.989], [4.019, 3.592, 18.824], [6.134, 5.391, 19.829], [1.403, 4.509, 19.883], [-3.188, 3.62, 19.858]]}}, {"contact_face": "(111)", "contact_strains_percent": [-3.6, -3.6], "area_angstrom2": 75.2, "formula": "Al81Ir24N81Y28", "electron_barrier_eV": 2.27, "hole_barrier_eV": 3.33, "interface_energy_J_per_m2": 1.57, "rough_electron_barrier_at_the_opposite_face_eV": 2.28, "k_mesh": [4, 4, 1], "largest_force_eV_per_angstrom": 0.07, "relaxation_settled": true, "thickest_mixed_layer_angstrom": 1.5, "contact_atoms": 52, "contact_atoms_over_3.6_angstrom_from_the_semiconductors": 35, "structure_from_the_learned_potential": {"lattice_angstrom": [[9.318, 0.0, 0.0], [4.659, 8.069, 0.0], [2.631, -1.097, 36.991]], "species": ["Ir", "Ir", "Ir", "Ir", "Y", "Y", "Y", "Y", "Ir", "Ir", "Ir", "Ir", "Al", "Y", "Y", "Al", "Al", "Al", "Al", "Al", "Al", "Al", "N", "N", "N", "N", "N", "N", "N", "N", "N", "Al", "Al", "Al", "Al", "Al", "Al", "Al", "Al", "Al", "Al", "N", "N", "N", "N", "N", "N", "N", "N", "N", "Al", "Al", "Al", "Al", "Al", "Al", "Al", "Al", "Al", "N", "N", "N", "N", "N", "N", "N", "N", "N", "Al", "Al", "Al", "Al", "Al", "Al", "Al", "Al", "Al", "N", "N", "N", "N", "N", "N", "N", "N", "N", "Al", "Al", "Al", "Al", "Al", "Al", "Al", "Al", "Al", "N", "N", "N", "N", "N", "N", "N", "N", "N", "Al", "Al", "Al", "Al", "Al", "Al", "Al", "Al", "Al", "N", "N", "N", "N", "N", "N", "N", "N", "N", "Al", "Al", "Al", "Al", "Al", "Al", "Al", "Al", "Al", "N", "N", "N", "N", "N", "N", "N", "N", "N", "Al", "Al", "Al", "Al", "Al", "Al", "Al", "Al", "Al", "N", "N", "N", "N", "N", "N", "N", "N", "N", "Al", "Al", "Al", "Al", "Al", "Al", "Al", "Al", "Al", "N", "N", "N", "N", "N", "N", "N", "N", "N", "Y", "Y", "Y", "Y", "Y", "Y", "Ir", "Ir", "Ir", "Ir", "Y", "Y", "Y", "Y", "Ir", "Ir", "Ir", "Ir", "Y", "Y", "Y", "Y", "Ir", "Ir", "Ir", "Ir", "Y", "Y", "Y", "Y", "Ir", "Ir", "Ir", "Ir", "Y", "Y", "Y", "Y"], "cartesian_positions_angstrom": [[7.478, 4.683, -14.93], [5.126, 0.71, -14.908], [0.494, 0.708, -14.75], [2.799, 4.672, -14.681], [12.112, 7.35, -13.866], [7.5, 7.232, -13.67], [5.207, 3.482, -13.582], [9.692, 3.548, -13.435], [7.319, 1.853, -12.81], [5.151, 6.091, -12.852], [9.914, 6.323, -12.698], [2.857, 1.934, -12.539], [5.076, 0.733, -12.451], [0.352, 0.554, -11.922], [12.392, 5.338, -10.98], [6.143, 5.469, -10.439], [7.721, 2.669, -10.426], [3.132, 0.083, -10.34], [9.33, 5.472, -10.362], [4.612, 2.634, -10.297], [1.648, 2.667, -10.249], [10.922, 8.049, -10.195], [9.33, 3.588, -9.814], [6.187, 3.613, -9.793], [7.731, 6.322, -9.779], [4.703, 0.878, -9.635], [1.523, 0.874, -9.605], [3.137, 3.52, -9.613], [10.843, 6.312, -9.616], [7.779, 0.916, -9.574], [4.683, 6.259, -9.559], [4.633, 8.014, -9.237], [6.212, 3.599, -7.839], [9.314, 3.605, -7.836], [7.759, 6.276, -7.831], [10.876, 6.26, -7.762], [3.113, 3.596, -7.756], [4.671, 0.892, -7.729], [4.65, 6.101, -7.677], [1.654, 0.955, -7.649], [7.659, 0.973, -7.63], [13.972, 8.061, -7.285], [9.301, 5.377, -7.214], [7.763, 2.745, -7.186], [4.679, 2.695, -7.182], [10.857, 2.725, -7.174], [7.791, 8.051, -7.164], [6.25, 5.352, -7.168], [10.854, 8.054, -7.131], [12.394, 5.351, -7.115], [0.0, -0.008, -5.273], [10.864, 2.712, -5.258], [12.409, 5.368, -5.233], [7.78, 8.054, -5.25], [4.668, 2.694, -5.267], [6.233, 5.367, -5.262], [10.859, 8.058, -5.236], [7.766, 2.721, -5.265], [9.312, 5.378, -5.291], [7.772, 0.902, -4.723], [9.316, 3.594, -4.685], [10.86, 6.27, -4.678], [1.549, 0.895, -4.725], [3.109, 3.576, -4.678], [4.664, 6.276, -4.711], [4.657, 0.901, -4.682], [6.213, 3.586, -4.676], [7.769, 6.271, -4.683], [7.765, 0.897, -2.781], [9.318, 3.586, -2.781], [10.871, 6.276, -2.781], [1.553, 0.897, -2.781], [3.106, 3.586, -2.781], [4.659, 6.276, -2.781], [4.659, 0.897, -2.781], [6.212, 3.586, -2.781], [7.765, 6.276, -2.781], [0.0, 0.0, -2.193], [10.871, 2.69, -2.193], [12.424, 5.38, -2.193], [7.765, 8.069, -2.193], [4.659, 2.69, -2.193], [6.212, 5.38, -2.193], [10.871, 8.069, -2.193], [7.765, 2.69, -2.193], [9.318, 5.38, -2.193], [0.0, 0.0, -0.294], [10.871, 2.69, -0.294], [12.424, 5.38, -0.294], [7.765, 8.069, -0.294], [4.659, 2.69, -0.294], [6.212, 5.38, -0.294], [10.871, 8.069, -0.294], [7.765, 2.69, -0.294], [9.318, 5.38, -0.294], [7.765, 0.897, 0.294], [9.318, 3.586, 0.294], [10.871, 6.276, 0.294], [1.553, 0.897, 0.294], [3.106, 3.586, 0.294], [4.659, 6.276, 0.294], [4.659, 0.897, 0.294], [6.212, 3.586, 0.294], [7.765, 6.276, 0.294], [7.765, 0.897, 2.193], [9.318, 3.586, 2.193], [10.871, 6.276, 2.193], [1.553, 0.897, 2.193], [3.106, 3.586, 2.193], [4.659, 6.276, 2.193], [4.659, 0.897, 2.193], [6.212, 3.586, 2.193], [7.765, 6.276, 2.193], [0.0, 0.0, 2.781], [10.871, 2.69, 2.781], [12.424, 5.38, 2.781], [7.765, 8.069, 2.781], [4.659, 2.69, 2.781], [6.212, 5.38, 2.781], [10.871, 8.069, 2.781], [7.765, 2.69, 2.781], [9.318, 5.38, 2.781], [-0.0, 0.001, 4.672], [10.868, 2.688, 4.671], [12.424, 5.383, 4.67], [7.766, 8.071, 4.675], [4.663, 2.688, 4.67], [6.215, 5.379, 4.67], [10.873, 8.07, 4.672], [7.766, 2.688, 4.672], [9.316, 5.379, 4.67], [7.765, 0.899, 5.298], [9.313, 3.585, 5.29], [10.865, 6.277, 5.28], [1.548, 0.895, 5.283], [3.106, 3.586, 5.262], [4.665, 6.277, 5.279], [4.665, 0.895, 5.284], [6.217, 3.585, 5.289], [7.765, 6.275, 5.28], [3.106, 3.596, 7.131], [7.766, 6.278, 7.161], [4.665, 6.274, 7.159], [1.545, 0.892, 7.166], [10.865, 6.275, 7.161], [4.668, 0.892, 7.168], [6.217, 3.588, 7.171], [9.312, 3.589, 7.172], [7.765, 0.892, 7.186], [12.424, 5.386, 7.737], [3.106, 0.004, 7.757], [1.558, 2.696, 7.754], [4.654, 2.696, 7.756], [6.222, 5.376, 7.796], [9.309, 5.376, 7.8], [13.967, 8.059, 7.806], [10.881, 8.059, 7.81], [7.764, 2.689, 7.839], [12.424, 5.396, 9.604], [1.634, 2.704, 9.61], [4.579, 2.706, 9.611], [3.106, 0.028, 9.631], [6.269, 5.42, 9.676], [4.667, 7.989, 9.687], [9.265, 5.419, 9.682], [10.868, 7.989, 9.694], [7.763, 2.733, 9.714], [1.533, 0.899, 10.278], [4.679, 0.898, 10.282], [3.105, 3.66, 10.298], [4.652, 6.212, 10.33], [7.764, 6.34, 10.343], [10.88, 6.21, 10.336], [6.156, 3.563, 10.4], [9.373, 3.561, 10.402], [7.766, 0.899, 10.488], [9.571, 1.782, 11.971], [5.94, 1.789, 11.985], [10.693, 4.692, 12.124], [4.862, 4.714, 12.124], [7.779, 7.475, 12.597], [12.42, 7.446, 13.018], [3.13, 2.46, 13.608], [5.474, 6.449, 14.149], [7.771, 1.942, 14.138], [10.068, 6.434, 14.152], [7.767, 4.776, 14.786], [0.962, 1.029, 15.07], [5.274, 1.023, 15.082], [3.123, 4.837, 15.111], [12.435, 7.636, 16.03], [7.774, 7.547, 16.034], [10.062, 3.645, 16.162], [5.481, 3.638, 16.197], [7.772, 2.241, 17.112], [10.084, 6.312, 17.082], [3.117, 2.264, 17.159], [5.466, 6.311, 17.087], [0.798, 0.924, 18.123], [3.121, 4.955, 18.133], [5.426, 0.932, 18.151], [7.769, 4.947, 18.089], [5.459, 3.604, 19.189], [7.79, 7.64, 19.154], [10.09, 3.622, 19.134], [12.413, 7.652, 19.118], [7.759, 2.237, 20.216], [10.117, 6.33, 20.211], [3.124, 2.26, 20.201], [5.427, 6.32, 20.142], [3.119, 4.92, 21.186], [0.812, 0.947, 21.192], [7.774, 4.946, 21.159], [5.408, 0.959, 21.316]]}, "structure_relaxed_in_r2scan": {"lattice_angstrom": [[9.318, 0.0, 0.0], [4.659, 8.069, 0.0], [2.594, -1.015, 36.986]], "species": ["Ir", "Ir", "Ir", "Ir", "Y", "Y", "Y", "Y", "Ir", "Ir", "Ir", "Ir", "Al", "Y", "Y", "Al", "Al", "Al", "Al", "Al", "Al", "Al", "N", "N", "N", "N", "N", "N", "N", "N", "N", "Al", "Al", "Al", "Al", "Al", "Al", "Al", "Al", "Al", "Al", "N", "N", "N", "N", "N", "N", "N", "N", "N", "Al", "Al", "Al", "Al", "Al", "Al", "Al", "Al", "Al", "N", "N", "N", "N", "N", "N", "N", "N", "N", "Al", "Al", "Al", "Al", "Al", "Al", "Al", "Al", "Al", "N", "N", "N", "N", "N", "N", "N", "N", "N", "Al", "Al", "Al", "Al", "Al", "Al", "Al", "Al", "Al", "N", "N", "N", "N", "N", "N", "N", "N", "N", "Al", "Al", "Al", "Al", "Al", "Al", "Al", "Al", "Al", "N", "N", "N", "N", "N", "N", "N", "N", "N", "Al", "Al", "Al", "Al", "Al", "Al", "Al", "Al", "Al", "N", "N", "N", "N", "N", "N", "N", "N", "N", "Al", "Al", "Al", "Al", "Al", "Al", "Al", "Al", "Al", "N", "N", "N", "N", "N", "N", "N", "N", "N", "Al", "Al", "Al", "Al", "Al", "Al", "Al", "Al", "Al", "N", "N", "N", "N", "N", "N", "N", "N", "N", "Y", "Y", "Y", "Y", "Y", "Y", "Ir", "Ir", "Ir", "Ir", "Y", "Y", "Y", "Y", "Ir", "Ir", "Ir", "Ir", "Y", "Y", "Y", "Y", "Ir", "Ir", "Ir", "Ir", "Y", "Y", "Y", "Y", "Ir", "Ir", "Ir", "Ir", "Y", "Y", "Y", "Y"], "cartesian_positions_angstrom": [[7.514, 4.678, -14.918], [5.167, 0.695, -14.902], [0.514, 0.705, -14.776], [2.829, 4.681, -14.696], [12.152, 7.351, -13.877], [7.54, 7.228, -13.67], [5.23, 3.49, -13.562], [9.736, 3.554, -13.452], [7.359, 1.86, -12.823], [5.19, 6.11, -12.818], [9.951, 6.326, -12.711], [2.888, 1.94, -12.566], [5.113, 0.735, -12.47], [0.399, 0.577, -11.959], [12.386, 5.337, -10.98], [6.139, 5.461, -10.442], [7.725, 2.662, -10.442], [3.132, 0.07, -10.382], [9.342, 5.474, -10.395], [4.606, 2.636, -10.332], [1.652, 2.67, -10.29], [10.901, 8.041, -10.19], [9.326, 3.592, -9.805], [6.193, 3.609, -9.786], [7.735, 6.31, -9.779], [4.688, 0.882, -9.639], [1.517, 0.873, -9.619], [3.131, 3.518, -9.61], [10.84, 6.311, -9.595], [7.766, 0.909, -9.572], [4.684, 6.248, -9.54], [4.626, 8.007, -9.274], [6.211, 3.598, -7.86], [9.314, 3.606, -7.864], [7.762, 6.274, -7.856], [10.876, 6.259, -7.764], [3.113, 3.596, -7.773], [4.666, 0.896, -7.754], [4.65, 6.103, -7.69], [1.653, 0.957, -7.696], [7.658, 0.974, -7.662], [13.971, 8.064, -7.28], [9.3, 5.375, -7.199], [7.761, 2.742, -7.177], [4.678, 2.695, -7.172], [10.857, 2.721, -7.168], [7.786, 8.054, -7.163], [6.25, 5.352, -7.158], [10.852, 8.061, -7.122], [12.396, 5.35, -7.1], [0.0, -0.005, -5.295], [10.864, 2.707, -5.271], [12.41, 5.368, -5.237], [7.776, 8.057, -5.265], [4.667, 2.694, -5.276], [6.233, 5.368, -5.271], [10.859, 8.062, -5.244], [7.766, 2.719, -5.277], [9.309, 5.377, -5.299], [7.774, 0.902, -4.706], [9.317, 3.594, -4.674], [10.859, 6.271, -4.668], [1.547, 0.894, -4.708], [3.108, 3.575, -4.666], [4.665, 6.28, -4.697], [4.656, 0.901, -4.671], [6.212, 3.585, -4.667], [7.769, 6.274, -4.673], [7.765, 0.897, -2.781], [9.318, 3.586, -2.781], [10.871, 6.276, -2.781], [1.553, 0.897, -2.781], [3.106, 3.586, -2.781], [4.659, 6.276, -2.781], [4.659, 0.897, -2.781], [6.212, 3.586, -2.781], [7.765, 6.276, -2.781], [0.0, 0.0, -2.193], [10.871, 2.69, -2.193], [12.424, 5.38, -2.193], [7.765, 8.069, -2.193], [4.659, 2.69, -2.193], [6.212, 5.38, -2.193], [10.871, 8.069, -2.193], [7.765, 2.69, -2.193], [9.318, 5.38, -2.193], [0.0, 0.0, -0.294], [10.871, 2.69, -0.294], [12.424, 5.38, -0.294], [7.765, 8.069, -0.294], [4.659, 2.69, -0.294], [6.212, 5.38, -0.294], [10.871, 8.069, -0.294], [7.765, 2.69, -0.294], [9.318, 5.38, -0.294], [7.765, 0.897, 0.294], [9.318, 3.586, 0.294], [10.871, 6.276, 0.294], [1.553, 0.897, 0.294], [3.106, 3.586, 0.294], [4.659, 6.276, 0.294], [4.659, 0.897, 0.294], [6.212, 3.586, 0.294], [7.765, 6.276, 0.294], [7.765, 0.897, 2.193], [9.318, 3.586, 2.193], [10.871, 6.276, 2.193], [1.553, 0.897, 2.193], [3.106, 3.586, 2.193], [4.659, 6.276, 2.193], [4.659, 0.897, 2.193], [6.212, 3.586, 2.193], [7.765, 6.276, 2.193], [0.0, 0.0, 2.781], [10.871, 2.69, 2.781], [12.424, 5.38, 2.781], [7.765, 8.069, 2.781], [4.659, 2.69, 2.781], [6.212, 5.38, 2.781], [10.871, 8.069, 2.781], [7.765, 2.69, 2.781], [9.318, 5.38, 2.781], [-0.0, -0.0, 4.681], [10.867, 2.688, 4.682], [12.424, 5.383, 4.681], [7.765, 8.069, 4.686], [4.663, 2.688, 4.682], [6.215, 5.379, 4.68], [10.872, 8.069, 4.681], [7.765, 2.688, 4.68], [9.315, 5.379, 4.68], [7.765, 0.898, 5.285], [9.311, 3.586, 5.276], [10.865, 6.277, 5.268], [1.548, 0.894, 5.27], [3.106, 3.586, 5.25], [4.665, 6.277, 5.268], [4.664, 0.894, 5.27], [6.219, 3.586, 5.276], [7.765, 6.274, 5.271], [3.106, 3.597, 7.139], [7.765, 6.277, 7.172], [4.665, 6.272, 7.169], [1.542, 0.89, 7.173], [10.865, 6.272, 7.169], [4.671, 0.89, 7.173], [6.219, 3.586, 7.177], [9.311, 3.586, 7.177], [7.765, 0.891, 7.19], [12.424, 5.387, 7.711], [3.106, 0.007, 7.726], [1.556, 2.693, 7.718], [4.656, 2.693, 7.719], [6.221, 5.373, 7.771], [9.309, 5.373, 7.771], [13.964, 8.058, 7.783], [10.883, 8.058, 7.784], [7.765, 2.686, 7.817], [12.423, 5.385, 9.607], [1.628, 2.71, 9.593], [4.583, 2.71, 9.595], [3.106, 0.022, 9.62], [6.259, 5.412, 9.678], [4.665, 7.988, 9.691], [9.271, 5.412, 9.679], [10.866, 7.987, 9.692], [7.765, 2.723, 9.721], [1.537, 0.904, 10.224], [4.675, 0.902, 10.227], [3.105, 3.644, 10.223], [4.649, 6.209, 10.288], [7.765, 6.339, 10.292], [10.881, 6.209, 10.29], [6.152, 3.562, 10.341], [9.377, 3.562, 10.338], [7.766, 0.887, 10.447], [9.635, 1.797, 11.992], [5.892, 1.796, 11.995], [10.651, 4.711, 12.186], [4.883, 4.718, 12.184], [7.778, 7.562, 12.599], [12.426, 7.509, 12.962], [3.11, 2.516, 13.663], [5.478, 6.523, 14.119], [7.772, 2.041, 14.079], [10.083, 6.516, 14.128], [7.778, 4.891, 14.788], [0.92, 1.078, 15.079], [5.311, 1.083, 15.086], [3.124, 4.961, 15.116], [12.436, 7.734, 16.033], [7.776, 7.651, 16.021], [10.076, 3.719, 16.127], [5.486, 3.726, 16.152], [7.776, 2.347, 17.088], [10.082, 6.387, 17.078], [3.121, 2.352, 17.122], [5.476, 6.388, 17.084], [0.796, 1.008, 18.113], [3.124, 5.044, 18.138], [5.436, 1.012, 18.137], [7.773, 5.033, 18.114], [5.453, 3.679, 19.173], [7.79, 7.732, 19.154], [10.092, 3.697, 19.123], [12.409, 7.739, 19.102], [7.748, 2.318, 20.204], [10.116, 6.402, 20.191], [3.114, 2.341, 20.196], [5.429, 6.398, 20.13], [3.112, 5.002, 21.173], [0.79, 1.035, 21.18], [7.776, 5.018, 21.163], [5.405, 1.033, 21.315]]}}], "notes_on_the_results": {"notes": ["the search could add or remove atoms at the chemical potentials given, as if from a reservoir, and the interface energy includes what that gained; had the two crystals been their only source, with pure elements left over, the same cells would give 1.90 J/m², or less if those elements reacted in turn"]}, "run_times": ["structure search with the learned potential PET-MAD, 2 runs (162 to 214 atoms): 784 to 1,000 s each on 16 vCPUs (AMD EPYC).", "r²SCAN relaxation in our DFT code, 2 runs (162 to 214 atoms): 164 to 326 s each on 16 vCPUs (AMD EPYC).", "r²SCAN single point in our DFT code (162 atoms): 849 s on 16 vCPUs (Intel Xeon).", "r²SCAN single point in our DFT code (214 atoms): 248 s on 16 vCPUs (AMD EPYC)."]}